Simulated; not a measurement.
{"formula": "SrAgGa", "space_group": "C2/m", "property": "electric field gradients and quadrupole couplings", "method": {"name": "r²SCAN", "program": "dft", "known_error": "In our tests on 74 crystals, 83 quadrupole couplings of various elements lay typically 10% from the measured ones, and within 25% four times in five, though small ones can be far off."}, "notes": ["The gradients are for atoms at rest. Vzz is the tensor's principal value of largest size. A coupling is the size of eQVzz/h, for the isotope's tabulated quadrupole moment Q (Stone, IAEA, INDC(NDS)-0833, 2021)."], "caution": "Some of these results are doubtful; see the notes after them.", "structure": {"cell": {"a": 10.885, "b": 4.817, "c": 7.773, "beta": 133.24}, "sites": [["Sr", "4i", 0.2421, 0, 0.195], ["Ag", "4i", 0.4326, 0, 0.7536], ["Ga", "4i", 0.0501, 0, 0.3934]], "relaxed_in": "r²SCAN", "starting_structure": "a calculated one from the Alexandria database"}, "values": {"sites": {"Sr": {"Vzz_1e21_V_per_m2": 1.64, "asymmetry": 0.21, "isotope": "87Sr", "quadrupole_coupling_size_MHz": 12.1, "highest_NQR_line_MHz": 2.01}, "Ag": {"Vzz_1e21_V_per_m2": -8.26, "asymmetry": 0.46}, "Ga": {"Vzz_1e21_V_per_m2": 4.52, "asymmetry": 0.74, "Vzz_axis": "at 72° to its shortest bond (to Ga)", "isotope": "69Ga", "quadrupole_coupling_size_MHz": 18.7, "highest_NQR_line_MHz": 10.2}}}, "ground_state": {"method": "r²SCAN", "program": "dft", "energy_above_hull_meV_per_atom": 43, "magnetic_order": "none"}, "notes_on_the_results": {"notes": ["By Löwdin's projections, Ga's p orbital along the axis of Vzz holds 0.80 electrons, and the two across it 0.84 each on average. These counts move charge from anions to cations, so they compare only between sites with like neighbours, and to about 0.03 electron. In our tests an imbalance of under 0.2 electron followed the gradient poorly.", "At Sr and Ag, a coarser mesh of k-points may change the gradient by up to a quarter, or by 0.04 × 10²¹ V/m² where it is small."]}, "run_times": {"this_property": ["r²SCAN single point with electric field gradients, 2 runs (6 atoms): 12 s (1,296 k-points) and 24 s (2,808 k-points) on 16 vCPUs (AMD EPYC).", "r²SCAN single point (6 atoms, 640 k-points): 35 s on 4 vCPUs (AMD EPYC).", "Together these used 12 vCPU-minutes."]}}